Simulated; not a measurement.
{"formula": "Sc3GaO", "space_group": "Pm-3m", "property": "electric field gradients and quadrupole couplings", "method": {"name": "r²SCAN", "program": "dft", "known_error": "In our tests on 74 crystals, 83 quadrupole couplings of various elements lay typically 10% from the measured ones, and within 25% four times in five, though small ones can be far off."}, "notes": ["The gradients are for atoms at rest. Vzz is the tensor's principal value of largest size. A coupling is the size of eQVzz/h, for the isotope's tabulated quadrupole moment Q (Stone, IAEA, INDC(NDS)-0833, 2021)."], "structure": {"cell": {"a": 4.337}, "sites": [["Sc", "3c", 0, 0.5, 0.5], ["Ga", "1a", 0, 0, 0], ["O", "1b", 0.5, 0.5, 0.5]], "relaxed_in": "r²SCAN", "starting_structure": "a calculated one, made by putting other elements into a structure from the Materials Project or the Crystallography Open Database and relaxing it with the learned potential PET-OMat"}, "values": {"sites": {"Sc": {"Vzz_1e21_V_per_m2": -2.92, "asymmetry": 0.0, "Vzz_axis": "along ⟨100⟩ (towards a neighbouring O)", "isotope": "45Sc", "quadrupole_coupling_size_MHz": 15.5, "highest_NQR_line_MHz": 3.33}, "Ga": {"Vzz_1e21_V_per_m2": 0.0}, "O": {"Vzz_1e21_V_per_m2": 0.0}}}, "ground_state": {"method": "r²SCAN", "program": "dft", "energy_above_hull_meV_per_atom": 0, "magnetic_order": "none"}, "notes_on_the_results": {"notes": ["Among the atoms of Sc, Vzz lies along 3 different directions."]}, "run_times": {"this_property": ["r²SCAN single point with electric field gradients, 2 runs (5 atoms): 6 s (5,324 k-points) and 6 s (2,916 k-points) on 4 vCPUs (AMD EPYC)."]}}